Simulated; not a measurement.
{"formula": "CsNpSF2", "space_group": "Cmcm", "property": "band gap", "method": {"name": "HSE06, without phonons or spin–orbit coupling", "program": "dft"}, "notes": ["HSE06 exaggerates a metal's splitting of the spins, and can make a half-metal of one that really has no such gap, or no moments.", "The calculation keeps the crystal's symmetry, so it could miss a gap that needs orbitals or charges to order, or atoms to pair.", "The remaining notes are on the crystal's structure and ground state.", "A partly filled 5f shell has several states in r²SCAN, and a calculation can end in one that is up to 0.1 eV per atom above the lowest, with another gap and another ranking of the magnetic orders.", "The ground state's moments on neptunium are the spins alone, without the orbital moments that spin–orbit coupling brings. The real moments on neptunium, and their order, may be quite different, or they may vanish.", "r²SCAN can give a metal moments that are too large, or that the real one lacks, and can choose the wrong order."], "caution": "Some of these results are doubtful; see the notes after them.", "structure": {"cell": {"a": 4.075, "b": 15.292, "c": 8.059}, "sites": [["Cs", "4c", 0, 0.2668, 0.25], ["Np", "4a", 0, 0, 0], ["S", "4c", 0, 0.5155, 0.25], ["F", "8f", 0, 0.1449, 0.5376]], "relaxed_in": "r²SCAN", "starting_structure": "a calculated one from the Alexandria database"}, "values": {"band_gap_eV": 0.0, "gap_of_one_spin_eV": 3.54}, "ground_state": {"method": "r²SCAN", "program": "dft", "energy_above_hull_meV_per_atom": 45, "band_gap_eV": 0.0, "band_gap_with_spin_orbit_eV": 0.0, "magnetic_order": "ferromagnetic", "kind_of_order_is_decided_in_this_method": false}, "notes_on_the_results": {"notes": ["The bands touch, cross or nearly do, so any gap is under 0.05 eV.", "The band edges aren't followed once the gap has closed, so how far the bands overlap or have crossed is unknown.", "It is a half-metal in HSE06: the minority spin has a gap of 3.54 eV, with the Fermi level about 2.8 eV above the gap's lower edge.", "In r²SCAN it is a half-metal too.", "The remaining notes are on the crystal's structure and ground state.", "The magnetic order is undecided, since the lowest states are too close to rank with confidence.", "r²SCAN puts the filled 5f levels of neptunium too high and the empty ones too low, which can close a gap, and then makes its magnetic order unreliable. Such salts are usually insulators, so the real crystal may well have a gap.", "Spin–orbit coupling takes the ground state's density of states at the Fermi level from 0.03 to 0.06 per eV per atom."], "on_the_method": {"known_error": "In our tests HSE06 and r²SCAN disagreed on which magnets are half-metals, as on Co₂MnSi and Co₂FeSi, and we have no test of one spin's gap against measurement."}}, "run_times": {"this_property": ["HSE06 single point with band energies, 3 runs (10 atoms, 80 k-points, spin-polarised): from 28 min (bands at 2 k-points) to 40 min (bands at 11 k-points) on 16 vCPUs (Intel Xeon), summing to 1.7 h.", "HSE06 single point with band energies (10 atoms, 80 k-points, bands at 2 k-points, spin-polarised): 4.4 min on 32 vCPUs (Intel Xeon).", "PBEsol+U single point, 2 runs (10 atoms, 12 k-points, spin-polarised): 22 to 41 s each on 4 vCPUs (Intel Xeon).", "PBEsol+U search for the lowest filling of the orbitals (10 atoms, 12 k-points, spin-polarised, light settings): 2.4 min on 4 vCPUs (Intel Xeon).", "Together these used 30 vCPU-hours."]}}